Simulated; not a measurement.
{"subject": "A step of wet etching: the Si–O bond of Si(CH₃)₂–O in the ring Si(CH₃)₂O(SiH₂O)₃, attacked in water by F⁻, with 3 further water molecules", "context": "The cluster is a free molecule that stands for one site of a low-k organosilicate, with no lattice to hold it. The etchant is met in ammonium fluoride and buffered HF. Clusters and etchants are crossed systematically, so this needn't be a workable etch, and one step's rate isn't a film's etch rate.", "cluster_smiles": "C[Si:1]1(C)O[SiH2]O[SiH2]O[SiH2][O:2]1", "etchant_smiles": "[F-:3]", "numbered_atoms": "1 is the centre, 2 leaves it, and 3 or an atom like it attacks. Protons on N, O, S and halogens are free to move, so the names are of the starting forms.", "total_charge": -1, "method": {"search": "A learned potential (OrbMol-v2), with a correction for the solvent that we fitted to DFT, searched at random for the complexes, intermediates and saddles, with protons passing directly or by way of the other molecules. It kept only paths on which the named etchant breaks the named bond, though a water may bind the centre too, and which leave the cluster's other bonds whole. So an attack by another of the molecules, on another bond or on a capping group may be faster. Most of that search ran on a quicker network that we taught to copy the potential, which then refined the lowest. All structures are closed shells, so no path by way of radicals, or of the solid's own electrons and holes, was searched.", "structures_and_vibrations": "B3LYP-D4 in PySCF, in a C-PCM continuum of water with SMD's radii (but at least 2 Å for metals), then converged the lowest candidates, followed each saddle downhill to both its ends by relaxations in short steps, and gave the vibrations, by differences of its forces. Its basis is def2-SVP on H to F, and def2-TZVP on heavier atoms without the main groups' f functions, with diffuse functions on N, chalcogens and halogens. Every structure, vibration and energy here is from DFT or beyond. ", "energies": "Final energies are single points by PySCF, in the def2-TZVPD basis with density fitting, in SMD's continuum of water at 25 °C, with SMD18's radii for Br and I and at least 2 Å for each metal. Elements past Kr have def2's scalar-relativistic core potentials, and there is no other relativity, no spin–orbit coupling and no counterpoise correction. The second continuum is C-PCM, with 1.2 times the van der Waals radii (1.32 Å for H, and at least 2.4 Å for metals) and no surface tensions. The values in a vacuum are on the same structures. There most ions with two or more negative charges don't bind their last electrons, which only the basis holds in. CCSD(T) is a composite estimate of its basis limit in a vacuum, with ωB97M-V's solvation energy added: Hartree–Fock in quadruple zeta, MP2's correlation extrapolated from triple and quadruple zeta (both by PySCF), and Psi4's DLPNO-CCSD(T) less its local MP2 in triple zeta, with its normal cut-offs, but for a tight one on pairs and looser ones on triples. The bases are jun-cc-pV(n+d)Z for H, B to F and Al to Cl, cc-pwCVnZ for the d block, and aug-cc-pwCVnZ less its highest diffuse shell for the heavier p block, with core potentials from Cu on. The d block's outer cores and the heavier p block's d shells are correlated, and other cores are frozen. On 14 small reactions of ours, the local approximation was 0.014 eV (0.6% of their mean size) from canonical CCSD(T) on average, and at most 0.04 eV (3%), and bound every complex a little too weakly.", "charges_and_bond_orders": "Charges, Wiberg's bond orders (both in intrinsic atomic orbitals) and frontier levels are ωB97M-V's in SMD. Atoms are numbered by their lines in that point's own structure, and angles are in degrees.", "free_energies": "A free energy adds to each method's energy the zero-point and thermal terms of a rigid rotor and harmonic oscillator, with Grimme's free-rotor entropy for soft modes, at 1 mol/L. Each state is the lowest arrangement that was found for it, with no symmetry number or entropy of conformers, so values are for one bond. Changes of conformer and of hydrogen bonds, the moves of protons away from an intermediate's centre or within the reactants' and products' complexes, and a metal's uptake of water are all taken to be fast.", "barriers_and_rates": "The barrier is the largest rise in free energy along the path, from the separate reactants, their complex, or any intermediate that is reached before that rise's top. B3LYP-D4, with estimated thermal terms, judges which minima off the path are so reached. But where such a minimum seemed deep enough to raise the barrier, and its way in lay within about 30 kJ/mol of that top, ωB97M-V at 25 °C settles it for all methods. Every method's barrier is along the path that is lowest by ωB97M-V, which needn't be its own lowest. Rates are Eyring's, with no tunnelling or recrossing. The continuum is that of pure water at 25 °C at every temperature, which is a rough stand-in for a hot or concentrated bath, and its own entropy is counted in the energy. Bringing molecules together costs a gas's entropy here, so a barrier from the separate reactants probably grows too fast with temperature, by roughly 15 kJ/mol in 100 K, and these rates give no reliable activation energy."}, "known_errors": "These calculations missed their check against measurements, in every method. On 31 measured rates of molecules in water, ωB97M-V's barriers are 13 kJ/mol (17%) off on average, which is over a hundredfold in rate. It orders 49 of 53 clearly different pairs of molecules' rates rightly, but its differences are about as far off as the measured ones are large. Against 19 etch rates of Si, Ge and their compounds, each taken as one site's barrier, it's 27 kJ/mol (30%) off, and orders only 16 of 21 clear pairs rightly, so it doesn't predict selectivities. Its 22 activation energies are 30 kJ/mol (51%) too low on average. No molecule tested an oxidation, fluoride's attack on Si, or any bond of Si or Ge but Si–O, and nothing tested HfO₂, ZrO₂, a low-k film or any III–V compound but AlN. For Si–O bonds, ωB97M-V's barriers are 13 kJ/mol (19%) too high on average for four methylsiloxanes with H₃O⁺ and OH⁻, but 30 (30%) too low against six etch rates of silica. In our own tests, three new searches in place of the one, with an earlier and less thorough way of following them up, moved 102 barriers by 4 kJ/mol (6%) on average, 13 of them by over 10, and by at most 26. Converging and vibrating the structures again in a triple-zeta basis on every atom moved 21 smaller cases' barriers by 1.2 kJ/mol (1.4%) on average, and by at most 4. The forces leave out the grid's response. Adding it, on a finer grid, moved 34 structures' free energies by 0.3 kJ/mol on average (0.4% of a typical barrier), and by at most 3.", "separate_reactants": {"about": "The zero of every level is the cluster alone at 1 mol/L, and the etchant together with its waters at 1 mol/L, each in the continuum.", "cluster": {"centre": "Si2", "centre's_charge": 1.72, "centre's_neighbours": [{"atoms": "Si2–O10", "group": "O(Si), which leaves", "length_ang": 1.656, "bond_order": 0.71, "charge": -1.01, "hydrogen_bonds_accepted": 0}, {"atoms": "Si2–C1", "group": "CH₃", "length_ang": 1.853, "bond_order": 0.81, "charge": -0.93, "angle_from_the_leaving_atom": 109}, {"atoms": "Si2–C3", "group": "CH₃", "length_ang": 1.846, "bond_order": 0.83, "charge": -0.92, "angle_from_the_leaving_atom": 108}, {"atoms": "Si2–O4", "group": "O(Si)", "length_ang": 1.657, "bond_order": 0.71, "charge": -1.01, "hydrogen_bonds_accepted": 0, "angle_from_the_leaving_atom": 107}], "highest_filled_eV": -10.355, "lowest_empty_eV": 0.922}, "etchant_with_its_waters": {"molecules": "F⁻ + 3 H₂O", "highest_filled_eV": -11.043, "imaginary_modes_counted_as_real_per_cm": ["44i"]}}, "mechanism": "associative: the centre takes a new group, and the bond breaks afterwards", "lowest_path_found": [{"point": "the reactants' complex", "molecules": "Si₄C₂H₁₂O₄ + F⁻ + 3 H₂O", "free_energy_at_25_C_kJ_per_mol": {"ωB97M-V": 41.8, "PBE0-D3(BJ)": 40.4, "r²SCAN-D4": 38.6, "LC-ωPBE-D3(BJ)": 44.2, "ωB97M-V in C-PCM": 46.8}, "energy_without_thermal_terms_by_ωB97M-V_kJ_per_mol": -32.2, "centre": "Si2", "centre's_charge": 1.7, "centre's_neighbours": [{"atoms": "Si2–O10", "group": "O(Si), which leaves", "length_ang": 1.664, "bond_order": 0.7, "charge": -0.99, "hydrogen_bonds_accepted": 1}, {"atoms": "Si2–C1", "group": "CH₃", "length_ang": 1.85, "bond_order": 0.83, "charge": -0.93, "angle_from_the_leaving_atom": 109}, {"atoms": "Si2–C3", "group": "CH₃", "length_ang": 1.842, "bond_order": 0.85, "charge": -0.92, "angle_from_the_leaving_atom": 108}, {"atoms": "Si2–O4", "group": "O(Si)", "length_ang": 1.666, "bond_order": 0.69, "charge": -0.99, "hydrogen_bonds_accepted": 1, "angle_from_the_leaving_atom": 106}]}, {"point": "saddle 1", "what": "Between the two ends of its descents, Si2–F11 forms.", "unstable_mode_per_cm": "106i", "that_mode_mostly_changes": ["Si2–F11"], "free_energy_at_25_C_kJ_per_mol": {"ωB97M-V": 62.2, "PBE0-D3(BJ)": 71.1, "r²SCAN-D4": 62.4, "LC-ωPBE-D3(BJ)": 71.7, "ωB97M-V in C-PCM": 62.3}, "energy_without_thermal_terms_by_ωB97M-V_kJ_per_mol": -7.1, "centre": "Si2", "centre's_charge": 1.67, "centre's_neighbours": [{"atoms": "Si2–O10", "group": "O(Si), which leaves", "length_ang": 1.678, "bond_order": 0.68, "charge": -1.0, "hydrogen_bonds_accepted": 0}, {"atoms": "Si2–C1", "group": "CH₃", "length_ang": 1.866, "bond_order": 0.82, "charge": -0.9, "angle_from_the_leaving_atom": 117}, {"atoms": "Si2–C3", "group": "CH₃", "length_ang": 1.87, "bond_order": 0.81, "charge": -0.9, "angle_from_the_leaving_atom": 116}, {"atoms": "Si2–O4", "group": "O(Si)", "length_ang": 1.746, "bond_order": 0.57, "charge": -1.02, "hydrogen_bonds_accepted": 0, "angle_from_the_leaving_atom": 95}, {"atoms": "Si2–F11", "group": "F", "length_ang": 2.149, "bond_order": 0.23, "charge": -0.66, "hydrogen_bonds_accepted": 2, "angle_from_the_leaving_atom": 80}], "other_imaginary_modes_counted_as_real_per_cm": ["63i", "17i"]}, {"point": "intermediate 1", "what": "an adduct", "molecules": "Si₄C₂H₁₂O₄F⁻ + 3 H₂O", "free_energy_at_25_C_kJ_per_mol": {"ωB97M-V": 58.7, "PBE0-D3(BJ)": 70.0, "r²SCAN-D4": 60.4, "LC-ωPBE-D3(BJ)": 69.3, "ωB97M-V in C-PCM": 58.0}, "energy_without_thermal_terms_by_ωB97M-V_kJ_per_mol": -16.5, "centre": "Si2", "centre's_charge": 1.68, "centre's_neighbours": [{"atoms": "Si2–O10", "group": "O(Si), which leaves", "length_ang": 1.853, "bond_order": 0.46, "charge": -1.01, "hydrogen_bonds_accepted": 1}, {"atoms": "Si2–C1", "group": "CH₃", "length_ang": 1.881, "bond_order": 0.8, "charge": -0.89, "angle_from_the_leaving_atom": 92}, {"atoms": "Si2–C3", "group": "CH₃", "length_ang": 1.878, "bond_order": 0.8, "charge": -0.9, "angle_from_the_leaving_atom": 94}, {"atoms": "Si2–O4", "group": "O(Si)", "length_ang": 1.695, "bond_order": 0.67, "charge": -1.0, "hydrogen_bonds_accepted": 0, "angle_from_the_leaving_atom": 89}, {"atoms": "Si2–F11", "group": "F", "length_ang": 1.833, "bond_order": 0.39, "charge": -0.65, "hydrogen_bonds_accepted": 1, "angle_from_the_leaving_atom": 173}]}, {"point": "saddle 2", "what": "Between the two ends of its descents, Si2–O10 breaks.", "unstable_mode_per_cm": "128i", "that_mode_mostly_changes": ["Si2–O10"], "free_energy_at_25_C_kJ_per_mol": {"ωB97M-V": 78.4, "PBE0-D3(BJ)": 85.7, "r²SCAN-D4": 76.2, "LC-ωPBE-D3(BJ)": 90.0, "ωB97M-V in C-PCM": 77.2}, "energy_without_thermal_terms_by_ωB97M-V_kJ_per_mol": 2.2, "centre": "Si2", "centre's_charge": 1.72, "centre's_neighbours": [{"atoms": "Si2–O10", "group": "O(Si), which leaves", "length_ang": 2.348, "bond_order": 0.19, "charge": -1.02, "hydrogen_bonds_accepted": 2}, {"atoms": "Si2–C1", "group": "CH₃", "length_ang": 1.862, "bond_order": 0.82, "charge": -0.91, "angle_from_the_leaving_atom": 85}, {"atoms": "Si2–C3", "group": "CH₃", "length_ang": 1.861, "bond_order": 0.83, "charge": -0.9, "angle_from_the_leaving_atom": 84}, {"atoms": "Si2–O4", "group": "O(Si)", "length_ang": 1.664, "bond_order": 0.7, "charge": -1.0, "hydrogen_bonds_accepted": 0, "angle_from_the_leaving_atom": 81}, {"atoms": "Si2–F11", "group": "F", "length_ang": 1.7, "bond_order": 0.52, "charge": -0.64, "hydrogen_bonds_accepted": 0, "angle_from_the_leaving_atom": 176}], "other_imaginary_modes_counted_as_real_per_cm": ["19i"]}, {"point": "the products' complex", "molecules": "Si₄C₂H₁₂O₄F⁻ + 3 H₂O", "free_energy_at_25_C_kJ_per_mol": {"ωB97M-V": 55.5, "PBE0-D3(BJ)": 54.5, "r²SCAN-D4": 48.2, "LC-ωPBE-D3(BJ)": 62.6, "ωB97M-V in C-PCM": 58.8}, "energy_without_thermal_terms_by_ωB97M-V_kJ_per_mol": -14.6, "centre": "Si2", "centre's_charge": 1.78, "centre's_neighbours": [{"atoms": "Si2–O10", "group": "O(Si), which leaves", "length_ang": 4.668, "bond_order": 0, "charge": -1.08, "hydrogen_bonds_accepted": 2}, {"atoms": "Si2–C1", "group": "CH₃", "length_ang": 1.844, "bond_order": 0.82, "charge": -0.93}, {"atoms": "Si2–C3", "group": "CH₃", "length_ang": 1.841, "bond_order": 0.84, "charge": -0.93}, {"atoms": "Si2–O4", "group": "O(Si)", "length_ang": 1.65, "bond_order": 0.72, "charge": -1.0, "hydrogen_bonds_accepted": 1}, {"atoms": "Si2–F11", "group": "F", "length_ang": 1.637, "bond_order": 0.61, "charge": -0.59, "hydrogen_bonds_accepted": 0}]}], "barrier": {"at_25_C_kJ_per_mol": {"ωB97M-V": 78.4, "PBE0-D3(BJ)": 85.7, "r²SCAN-D4": 76.2, "LC-ωPBE-D3(BJ)": 90.0, "ωB97M-V in C-PCM": 77.2}, "range_over_the_methods_kJ_per_mol": 13.8, "that_range_as_percent_of_ωB97M-V's_barrier": 18, "by_ωB97M-V_it_runs": "from the separate reactants to saddle 2", "its_parts_by_ωB97M-V_kJ_per_mol": {"energy_in_a_vacuum": -75.7, "the_continuum": 77.9, "zero_point_energy": 13.4, "thermal_enthalpy": -4.3, "minus_T_times_entropy": 67.1}, "the_same_rise_by_the_structures'_B3LYP-D4_kJ_per_mol": 94.0}, "rates": [{"celsius": 25, "barrier_by_ωB97M-V_kJ_per_mol": 78.4, "log10_of_the_rate_per_second_with_1_mol_per_L_of_etchant": {"ωB97M-V": -0.9, "PBE0-D3(BJ)": -2.2, "r²SCAN-D4": -0.5, "LC-ωPBE-D3(BJ)": -3.0, "ωB97M-V in C-PCM": -0.7}, "log10_of_the_dilute_rate_constant_from_the_separate_reactants_by_ωB97M-V_L_per_mol_s": -0.9}, {"celsius": 80, "barrier_by_ωB97M-V_kJ_per_mol": 90.2, "log10_of_the_rate_per_second_with_1_mol_per_L_of_etchant": {"ωB97M-V": -0.5, "PBE0-D3(BJ)": -1.6, "r²SCAN-D4": -0.1, "LC-ωPBE-D3(BJ)": -2.2, "ωB97M-V in C-PCM": -0.3}}], "net_reaction": {"about": "That bond's reaction with the neutral reagent, between separate molecules in the continuum with no explicit water, each at 1 mol/L but for water, which is pure. Against eight measured equilibria, ωB97M-V's net reactions are 28 kJ/mol (109%) too favourable for the four in which HF replaces a borate's OH, and 6 (47%) off on average for the rest. Against the NBS tables (Wagman et al., J. Phys. Chem. Ref. Data 11, Suppl. 2, 1982), ωB97M-V in SMD hydrates a lone HF 14 kJ/mol (43%) too weakly, and a water 4 kJ/mol (16%) too strongly, which by itself makes the side with HF too high.", "smiles": "C[Si]1(C)O[SiH2]O[SiH2]O[SiH2]O1 + F >> C[Si](C)(F)O[SiH2]O[SiH2]O[SiH2]O", "free_energy_at_25_C_kJ_per_mol": {"ωB97M-V": -7.5, "PBE0-D3(BJ)": -6.8, "r²SCAN-D4": -11.8, "LC-ωPBE-D3(BJ)": -4.1, "CCSD(T)": -3.7, "ωB97M-V in C-PCM": -3.7}, "energy_without_thermal_terms_by_ωB97M-V_kJ_per_mol": -43.8}, "starts_in_the_search": 10196, "series": ["Si(CH₃)₂ in a ring of O and SiH₂, in which what changes is the ring's size", "Si(CH₃)₂–O in the ring Si(CH₃)₂O(SiH₂O)₃ with each etchant"], "structures_ang": {"the separate cluster": ["C -0.866 -1.973 -0.118", "Si -0.505 -0.448 -1.106", "C -1.063 -0.517 -2.865", "O -1.227 0.854 -0.381", "Si -1.560 1.551 1.056", "O -0.365 1.235 2.134", "Si 1.224 1.151 2.512", "O 2.022 0.245 1.409", "Si 2.450 -0.080 -0.141", "O 1.127 -0.163 -1.091", "H -1.951 -2.168 -0.083", "H -0.503 -1.863 0.917", "H -0.373 -2.853 -0.563", "H -0.570 -1.349 -3.394", "H -0.822 0.420 -3.391", "H -2.153 -0.674 -2.918", "H -2.810 0.995 1.613", "H -1.660 3.010 0.847", "H 1.346 0.486 3.823", "H 1.794 2.516 2.526", "H 3.317 1.004 -0.649", "H 3.150 -1.380 -0.139"], "the reactants' complex": ["C 0.498 2.538 -1.696", "Si -0.549 1.354 -0.735", "C -2.305 1.860 -0.506", "O -0.522 -0.131 -1.490", "Si 0.471 -1.013 -2.456", "O 1.959 -1.114 -1.774", "Si 2.870 -1.352 -0.437", "O 2.121 -0.679 0.867", "Si 1.579 0.768 1.447", "O 0.131 1.122 0.767", "F -1.839 -2.030 2.258", "O -1.892 0.499 2.853", "O -2.485 -1.960 -0.261", "O 0.633 -2.815 2.352", "H 0.095 2.673 -2.713", "H 1.535 2.174 -1.783", "H 0.522 3.522 -1.201", "H -2.874 1.085 0.031", "H -2.783 2.026 -1.485", "H -2.364 2.797 0.071", "H 0.632 -0.347 -3.763", "H -0.118 -2.359 -2.582", "H 4.171 -0.692 -0.655", "H 3.002 -2.795 -0.163", "H 2.565 1.814 1.104", "H 1.380 0.622 2.897", "H -1.289 0.873 2.188", "H -1.886 -0.477 2.647", "H -2.231 -1.983 0.702", "H -1.855 -1.342 -0.671", "H 1.142 -2.139 1.876", "H -0.314 -2.501 2.309"], "saddle 1": ["C 0.985 2.531 -0.861", "Si 0.719 0.712 -0.545", "C 1.246 -0.603 -1.766", "O 2.008 0.510 0.616", "Si 3.170 -0.503 1.087", "O 2.544 -1.980 1.487", "Si 1.150 -2.769 1.821", "O -0.022 -1.715 2.261", "Si -0.673 -0.217 2.052", "O -0.507 0.294 0.521", "F -0.982 0.936 -1.837", "O -2.736 2.467 -0.677", "O -2.348 -1.286 -1.676", "O -4.282 0.151 -0.198", "H 2.064 2.754 -0.879", "H 0.529 2.884 -1.795", "H 0.547 3.107 -0.027", "H 0.977 -1.598 -1.372", "H 2.341 -0.589 -1.892", "H 0.778 -0.494 -2.753", "H 4.170 -0.747 0.021", "H 3.833 0.048 2.291", "H 1.389 -3.690 2.950", "H 0.712 -3.502 0.614", "H -0.015 0.705 3.005", "H -2.115 -0.329 2.347", "H -2.032 1.911 -1.113", "H -3.828 1.018 -0.283", "H -1.833 -1.884 -1.115", "H -1.792 -0.461 -1.744", "H -3.675 -0.458 -0.675", "H -2.323 2.797 0.135"], "intermediate 1": ["C 0.036 2.100 -1.330", "Si -0.461 1.047 0.146", "C -2.213 1.096 0.823", "O 0.675 0.128 1.006", "Si 0.975 -1.435 1.309", "O -0.367 -2.217 1.863", "Si -1.829 -2.859 1.514", "O -2.313 -2.432 0.012", "Si -1.934 -1.483 -1.291", "O -0.774 -0.425 -0.934", "F 0.052 2.428 1.236", "O 2.694 2.721 0.964", "O 1.563 -0.652 -2.346", "O 3.568 0.673 -0.812", "H -0.395 1.734 -2.273", "H 1.133 2.101 -1.440", "H -0.272 3.147 -1.181", "H -2.381 0.250 1.511", "H -2.955 1.007 0.014", "H -2.422 2.021 1.380", "H 1.473 -2.163 0.121", "H 1.974 -1.496 2.397", "H -2.806 -2.350 2.500", "H -1.737 -4.334 1.576", "H -3.201 -0.836 -1.711", "H -1.452 -2.384 -2.366", "H 3.106 2.555 1.824", "H 1.724 2.628 1.125", "H 0.704 -0.613 -1.856", "H 1.840 -1.578 -2.274", "H 3.182 1.349 -0.215", "H 2.813 0.271 -1.293"], "saddle 2": ["C 1.576 -0.435 -1.695", "Si 1.869 0.315 -0.015", "C 2.504 -0.711 1.401", "O 1.044 1.707 0.377", "Si 0.226 2.966 -0.238", "O -1.320 2.975 0.298", "Si -2.588 2.272 1.056", "O -2.188 0.821 1.678", "Si -0.978 -0.298 1.903", "O -0.197 -0.649 0.547", "F 3.318 1.113 -0.407", "O -1.892 -2.864 -2.039", "O -0.017 -3.230 0.023", "O -1.762 -0.096 -1.555", "H 1.126 0.315 -2.366", "H 0.921 -1.313 -1.675", "H 2.546 -0.724 -2.131", "H 2.129 -0.326 2.361", "H 3.604 -0.693 1.428", "H 2.169 -1.754 1.309", "H 0.204 2.894 -1.717", "H 0.854 4.225 0.219", "H -3.687 2.103 0.083", "H -3.007 3.164 2.160", "H -1.678 -1.489 2.459", "H -0.093 0.260 2.961", "H -1.232 -3.109 -1.352", "H -1.918 -1.883 -1.973", "H -0.042 -2.247 0.239", "H 0.869 -3.384 -0.334", "H -1.213 0.339 -2.223", "H -1.149 -0.265 -0.784"], "the products' complex": ["C -1.136 -2.256 1.878", "Si -2.063 -0.802 1.224", "C -2.198 0.651 2.346", "O -1.461 -0.318 -0.233", "Si -0.975 -0.858 -1.709", "O 0.477 -1.595 -1.605", "Si 1.774 -2.098 -0.735", "O 1.986 -1.183 0.592", "Si 2.140 0.381 1.158", "O 1.832 1.488 0.056", "F -3.585 -1.314 0.903", "O -0.548 2.552 -0.200", "O 0.192 3.237 -2.817", "O 2.354 1.451 -2.511", "H -1.114 -3.075 1.141", "H -1.610 -2.630 2.799", "H -0.099 -1.973 2.112", "H -1.199 1.059 2.565", "H -2.807 1.448 1.889", "H -2.667 0.355 3.299", "H -1.957 -1.841 -2.217", "H -0.863 0.312 -2.595", "H 1.545 -3.491 -0.299", "H 2.949 -2.006 -1.629", "H 3.535 0.450 1.684", "H 1.208 0.448 2.319", "H 0.366 2.146 -0.057", "H -1.136 1.780 -0.213", "H -0.184 3.059 -1.925", "H 0.969 2.636 -2.842", "H 2.181 1.402 -1.517", "H 2.095 0.587 -2.861"]}, "run_times": ["search by a learned potential (OrbMol-v2) plus a model of solvation (32 atoms): 624 s on 32 vCPUs (AMD EPYC).", "convergence of saddles, with the descents to their ends, by B3LYP-D4 in C-PCM water, in PySCF, 2 runs (32 atoms): 1,004 to 1,567 s each on 16 vCPUs (AMD EPYC).", "relaxation of the lowest candidates by B3LYP-D4 in C-PCM water, in PySCF, 3 runs (32 atoms): 570 to 654 s each on 16 vCPUs (AMD EPYC).", "vibrations by B3LYP-D4 in C-PCM water, in PySCF, 5 runs (32 atoms): 933 to 1,300 s each on 32 vCPUs (AMD EPYC, Intel Xeon).", "search by a learned potential (OrbMol-v2) plus a model of solvation, 3 runs (10 to 24 atoms): 170 to 428 s each on 16 vCPUs (AMD EPYC, Intel Xeon).", "relaxation of the lowest candidates by B3LYP-D4 in C-PCM water, in PySCF, 2 runs (22 to 24 atoms): 381 to 435 s each on 8 vCPUs (AMD EPYC, Intel Xeon).", "vibrations by B3LYP-D4 in C-PCM water, in PySCF, 2 runs (22 to 24 atoms): 471 to 835 s each on 16 vCPUs (AMD EPYC).", "relaxation of the lowest candidates by B3LYP-D4 in C-PCM water, in PySCF, 2 runs (2 to 10 atoms): 12 to 149 s each on 4 vCPUs (AMD EPYC, Intel Xeon).", "vibrations by B3LYP-D4 in C-PCM water, in PySCF, 2 runs (2 to 10 atoms): 7 to 75 s each on 4 vCPUs (AMD EPYC, Intel Xeon).", "search by a learned potential (OrbMol-v2) plus a model of solvation (2 atoms): 11 s on 4 vCPUs (AMD EPYC).", "def2-TZVPD single points in PySCF, in four functionals in SMD water, and in ωB97M-V also in C-PCM and a vacuum, 5 runs (32 atoms): 807 to 969 s each on 8 vCPUs (AMD EPYC, Intel Xeon).", "def2-TZVPD single points in PySCF, in four functionals in SMD water, and in ωB97M-V also in C-PCM and a vacuum, 4 runs (2 to 24 atoms): 11 to 745 s each on 4 vCPUs (AMD EPYC, Intel Xeon)."]}